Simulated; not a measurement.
{"formula": "Zr3Pd2Si4", "space_group": "C2/m", "property": "band gap", "method": {"name": "HSE06, without phonons or spin–orbit coupling", "program": "dft", "known_error": "In our tests HSE06 closed several narrow gaps, of up to 0.3 eV, and an optical one of 0.75 eV. A zero can also be false where the real crystal has a lower symmetry."}, "values": {"band_gap_eV": 0.0}, "structure": {"cell": {"a": 10.171, "b": 3.975, "c": 7.895, "beta": 110.24}, "sites": [["Zr", "2a", 0, 0, 0], ["Zr", "4i", 0.3748, 0, 0.3023], ["Pd", "4i", 0.3293, 0, 0.6685], ["Si", "4i", 0.0834, 0, 0.4205], ["Si", "4i", 0.2788, 0, 0.9368]], "relaxed_in": "r²SCAN", "starting_structure": "a calculated one from the Alexandria database"}, "ground_state": {"method": "r²SCAN", "program": "dft", "energy_above_hull_meV_per_atom": 45, "band_gap_eV": 0.0, "magnetic_order": "none"}, "run_times": {"this_property": ["HSE06 single point with band energies (9 atoms, 98 k-points, bands at 12 k-points): 25 s on 16 vCPUs (AMD EPYC)."]}}